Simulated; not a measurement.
{"material": "amorphous Ti₃₈Zr₃₃Nb₂₉ oxide", "family": "optical oxide films and glasses", "design": {"base": "Nb", "second": "Zr", "second_percent": 33, "third": "Ti", "third_percent": 38, "fourth": null, "fourth_percent": 0}, "nominal_atomic_percent": {"Nb": 9.22, "O": 68.2, "Ti": 12.08, "Zr": 10.49}, "method": "One cell of this glass, which learned potentials quenched from the melt and DFT then relaxed. One cell's values scatter about the glass's. Springs kept the hot anions from pairing. So fast a quench leaves more disorder than a real glass has, and the composition may really crystallise or unmix. VASP then calculated the cells in r²SCAN+rVV10 at one k-point, without spin. A cell counts as relaxed if no force is over 0.15 eV/Å. A learned potential proposes how the ions follow a strain or a field, and directions in which it slides are pinned. That can leave one cell's modulus a fifth too high. The moduli are Voigt's averages, an upper bound. Neighbours are counted within 1.32 times the cation's usual distance to its three nearest anions, and their means are over the cations. The mean bond length averages each kind of bond's median. The formation energy is from the elements' crystals and molecules, whose runs had their own cutoff and k-meshes, with no correction. The electrons' responses are plain r²SCAN's. The spectrum is of independent electrons on a finer mesh, with the empty bands raised by HSE06's shift. Tauc's line is fitted where α is 30,000 to 200,000 per cm, and no gap is given where it ends well below the cells' lowest transitions. The index is at 633 nm, from ε∞ in a finite field, with that spectrum's dispersion.", "check_against_measurements": {"summary": "Against measurements on dense films and bulk glasses of oxides and oxynitrides, this method's mean error, and its root-mean-square error in a change, were: density 1% low and 5% (45 cases); Young's modulus 18% low and 21% (29 cases); index 1% high and 3% (34 cases); dielectric constant κ 3% low and 37% (76 cases); Tauc gap 13% low and 23% (31 cases, and 1 with no value). Over amorphous materials of all sorts, they were 1% high and 2% for 50 bond lengths, and 1% high and 13% for 53 coordination numbers. No formation energy or thermal conductivity was compared.", "properties": {"density": {"bar": "met", "least_change_taken_as_resolved": "12%"}, "Young's modulus": {"bar": "missed, with an error in a change of 21% (23% among films), against a bar of 11% and 64% for predicting no change", "least_change_taken_as_resolved": "26%"}, "refractive index": {"bar": "missed, with an error in a change of 4.1% among films, against a bar of 3.5% and 19% for predicting no change", "least_change_taken_as_resolved": "7%"}, "dielectric constant κ": {"bar": "missed, with an error in a change of 37% (45% among films), against a bar of 15% and 90% for predicting no change", "least_change_taken_as_resolved": "57%"}, "Tauc gap": {"bar": "missed, with an error in a change of 23%, against a bar of 9% and 39% for predicting no change", "least_change_taken_as_resolved": "26%"}, "mean bond length": {"bar": "missed, with an error in a change of 2.7% among films, against a bar of 2% and 22% for predicting no change", "least_change_taken_as_resolved": "4%"}, "mean coordination number": {"bar": "missed, with an error in a change of 13% (15% among films), against a bar of 10% and 69% for predicting no change", "least_change_taken_as_resolved": "17%"}}}, "known_limit": "In the comparison with measurements, five of nine films with much La or Zr had a calculated κ of 1.6 to 1.8 times the measured one, though two of LaLuO₃ had a third too little. So a rise in κ that comes from adding either may not be real.", "atoms_in_the_cell": {"Nb": 8, "O": 66, "Ti": 12, "Zr": 11}, "density_g_per_cm3": 4.628, "youngs_modulus_gpa": 114.301, "mean_coordination": 6.032, "mean_bond_length_angstrom": 2.025, "formation_energy_ev_per_atom": -3.291, "static_dielectric_constant": 24.966, "refractive_index": 2.256, "tauc_gap_ev": 4.25, "bulk_modulus_gpa": 89.165, "shear_modulus_gpa": 44.429, "electronic_dielectric_constant": 4.843, "hse06_gap_between_levels_at_gamma_ev": 4.15, "failures": [], "structure_from_the_learned_potential": {"cubic_cell_side_angstrom": 10.661, "positions_angstrom": {"Nb": [[7.917, 6.326, 6.628], [1.86, 5.051, 1.15], [0.394, 9.982, 3.274], [6.41, 2.139, 10.184], [8.806, 6.074, 9.771], [3.941, 1.698, 4.291], [8.383, 3.292, 6.942], [2.815, 3.786, 7.014]], "O": [[8.735, 7.361, 7.973], [3.818, 8.047, 0.595], [0.997, 3.566, 1.996], [4.922, 1.803, 6.105], [0.047, 1.783, 0.055], [1.776, 8.883, 4.151], [5.206, 0.903, 9.44], [0.952, 7.891, 7.008], [5.993, 6.994, 7.108], [9.138, 5.1, 0.713], [9.491, 8.977, 3.535], [8.901, 4.599, 8.746], [8.134, 0.692, 4.305], [1.137, 10.526, 7.245], [9.881, 9.987, 1.341], [5.352, 8.719, 9.247], [6.929, 8.974, 3.471], [6.012, 2.218, 1.386], [5.691, 6.135, 1.427], [3.979, 3.453, 8.422], [1.659, 5.149, 7.336], [9.607, 2.004, 7.639], [1.13, 6.808, 1.482], [1.778, 5.134, 10.02], [1.616, 9.354, 1.721], [0.233, 0.153, 4.892], [6.485, 8.523, 1.103], [6.844, 2.259, 8.084], [2.783, 0.406, 5.35], [9.791, 4.712, 3.504], [4.426, 10.563, 1.037], [2.616, 2.901, 5.275], [10.294, 9.851, 9.324], [6.965, 4.209, 2.716], [2.869, 1.253, 2.847], [6.868, 4.667, 7.112], [1.581, 2.31, 7.567], [4.83, 3.202, 3.555], [7.547, 0.066, 1.729], [5.48, 0.643, 3.642], [6.919, 6.294, 9.647], [0.314, 1.198, 2.494], [0.101, 2.634, 5.027], [0.038, 7.05, 9.387], [4.495, 8.677, 5.566], [2.931, 6.7, 4.455], [4.616, 8.527, 2.913], [8.193, 1.65, 10.366], [5.655, 6.283, 4.318], [3.977, 10.197, 7.705], [4.16, 6.252, 9.4], [9.044, 7.859, 0.454], [7.654, 2.86, 5.323], [2.246, 0.746, 10.028], [9.152, 4.93, 6.22], [3.375, 5.625, 2.092], [2.05, 8.607, 9.575], [6.496, 10.094, 6.78], [4.227, 5.075, 6.531], [3.262, 3.343, 0.895], [3.407, 7.593, 7.299], [8.015, 6.921, 2.619], [9.283, 9.597, 6.657], [8.032, 7.486, 5.285], [8.817, 2.471, 2.382], [5.862, 3.966, 10.25]], "Ti": [[4.303, 6.691, 5.528], [9.267, 1.132, 1.136], [10.184, 8.687, 7.824], [10.417, 3.006, 3.357], [8.295, 8.853, 1.869], [6.145, 7.27, 2.927], [5.307, 7.329, 10.556], [5.68, 10.026, 2.153], [8.468, 5.177, 2.393], [5.241, 8.705, 7.312], [1.271, 1.38, 5.888], [5.559, 0.938, 7.471]], "Zr": [[7.974, 9.647, 5.143], [3.683, 9.864, 9.917], [1.98, 1.772, 1.113], [2.034, 6.722, 8.61], [0.391, 1.079, 8.791], [5.373, 4.991, 8.42], [0.353, 8.546, 0.202], [5.053, 4.184, 1.686], [2.445, 9.159, 6.208], [7.015, 2.125, 3.46], [2.783, 7.763, 2.619]]}}, "structure_relaxed_by_dft": {"cubic_cell_side_angstrom": 10.661, "positions_angstrom": {"Nb": [[7.934, 6.335, 6.648], [1.851, 5.035, 1.16], [0.386, 9.973, 3.268], [6.42, 2.128, 10.191], [8.829, 6.098, 9.77], [3.939, 1.715, 4.309], [8.373, 3.3, 6.947], [2.803, 3.775, 7.021]], "O": [[8.763, 7.387, 7.985], [3.827, 8.062, 0.593], [0.986, 3.543, 2.003], [4.924, 1.804, 6.098], [0.054, 1.77, 0.081], [1.804, 8.892, 4.132], [5.223, 0.877, 9.45], [0.964, 7.889, 6.999], [5.998, 6.995, 7.114], [9.177, 5.117, 0.715], [9.478, 8.975, 3.529], [8.907, 4.629, 8.733], [8.133, 0.686, 4.302], [1.107, 10.507, 7.262], [9.886, 9.976, 1.337], [5.352, 8.727, 9.239], [6.929, 8.977, 3.444], [6.018, 2.207, 1.383], [5.69, 6.149, 1.424], [3.995, 3.434, 8.413], [1.651, 5.143, 7.344], [9.603, 2.017, 7.652], [1.134, 6.808, 1.481], [1.805, 5.126, 10.031], [1.621, 9.368, 1.709], [0.254, 0.117, 4.904], [6.485, 8.54, 1.083], [6.832, 2.26, 8.086], [2.783, 0.421, 5.385], [9.79, 4.714, 3.514], [4.392, 10.591, 1.052], [2.605, 2.914, 5.274], [10.29, 9.852, 9.329], [6.969, 4.217, 2.694], [2.842, 1.235, 2.89], [6.879, 4.677, 7.124], [1.587, 2.297, 7.58], [4.827, 3.207, 3.552], [7.553, 0.064, 1.72], [5.478, 0.646, 3.635], [6.934, 6.308, 9.651], [0.286, 1.185, 2.518], [0.083, 2.608, 5.041], [0.062, 7.028, 9.399], [4.502, 8.665, 5.55], [2.925, 6.701, 4.445], [4.629, 8.53, 2.905], [8.205, 1.645, 10.363], [5.658, 6.269, 4.315], [3.986, 10.208, 7.7], [4.165, 6.263, 9.402], [9.047, 7.858, 0.441], [7.648, 2.87, 5.319], [2.238, 0.739, 10.028], [9.16, 4.935, 6.224], [3.376, 5.632, 2.079], [2.054, 8.608, 9.568], [6.484, 10.098, 6.776], [4.219, 5.083, 6.544], [3.251, 3.333, 0.922], [3.418, 7.604, 7.29], [8.014, 6.928, 2.603], [9.274, 9.605, 6.632], [8.014, 7.475, 5.287], [8.816, 2.475, 2.382], [5.862, 3.964, 10.254]], "Ti": [[4.3, 6.679, 5.514], [9.255, 1.119, 1.149], [10.214, 8.731, 7.794], [10.409, 3.01, 3.367], [8.297, 8.855, 1.851], [6.145, 7.264, 2.926], [5.327, 7.35, 10.553], [5.666, 10.039, 2.162], [8.478, 5.187, 2.386], [5.234, 8.692, 7.308], [1.252, 1.371, 5.899], [5.548, 0.927, 7.476]], "Zr": [[7.943, 9.648, 5.14], [3.686, 9.88, 9.927], [1.984, 1.743, 1.137], [2.05, 6.716, 8.615], [0.381, 1.088, 8.813], [5.364, 4.99, 8.421], [0.367, 8.541, 0.19], [5.051, 4.191, 1.675], [2.442, 9.16, 6.182], [7.017, 2.138, 3.467], [2.788, 7.765, 2.599]]}}, "run_times": ["melt and quench on the learned potential PET-MAD-S 1.6 (with VASP's single points, to correct its pressure), 6 runs (97 to 104 atoms): 4,463 to 6,915 s each on 4 vCPUs (AMD EPYC, Intel Xeon).", "r²SCAN+rVV10 relaxation in VASP, 6 runs (97 to 104 atoms): 367 to 1,829 s each on 16 vCPUs (AMD EPYC, Intel Xeon).", "r²SCAN response to a field in VASP, 4 runs (97 to 101 atoms): 1,846 to 3,681 s each on 16 vCPUs (AMD EPYC).", "r²SCAN+rVV10 force constants in VASP, 4 runs (97 to 101 atoms): 902 to 1,203 s each on 16 vCPUs (AMD EPYC).", "r²SCAN+rVV10 elastic constants in VASP, 6 runs (97 to 104 atoms): 950 to 3,184 s each on 16 vCPUs (AMD EPYC, Intel Xeon).", "HSE06 levels in VASP, 4 runs (97 to 101 atoms): 207 to 395 s each on 16 vCPUs (AMD EPYC, Intel Xeon).", "r²SCAN optical spectrum in VASP, 4 runs (97 to 101 atoms): 607 to 1,112 s each on 16 vCPUs (AMD EPYC, Intel Xeon)."]}